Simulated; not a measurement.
{"material": "amorphous SiO₂/largely crystalline HfO₂ with an oxide layer of 75% Sc and 25% Gd", "family": "dipole layers between amorphous silica and largely crystalline hafnia", "design": {"dopant": "Sc", "codopant": "Gd", "share": 25}, "added_cations_1e14_per_cm2": {"Gd": 1.81, "Sc": 5.44}, "method": "Learned potentials made this structure. NEP89 quenched the two films, and PET-MAD relaxed them, and then, with every mass set to 25 u, melted the middle of the stack at 5000 K, held it at 3200 K for 4.5 ps, cooled it to 1400 K in 9 ps and then to 100 K, and relaxed it. r²SCAN in VASP at 420 eV (PAW, Γ point, dipole correction) then relaxed it for up to 12 steps, towards 0.12 eV/Å. Atoms tagged 0 stayed where the potentials put them, and those tagged 2 moved as one body. A threshold shift is the vacuum step of a blank, which is the same stack with a layer of HfO₂, less this stack's. The learned potential is poor for open 4f shells, so it melted Y in place of Gd, and only the DFT relaxation tells the two apart. There Gd is trivalent, with its 4f electrons held in the core, so their levels are left out of the gap. Our DFT code has no PAW file of Eu, Gd or Yb with 4f in the core, so VASP calculated these cells. The undoped ones are our DFT code's.", "check_against_measurements": "This method missed its check: for six elements, differences between mean shifts were 0.32 V off, where 0.25 was allowed and predicting no change gives 0.44. That supports a large change's direction, and not its size. The other quantities are unchecked. Measured with Gd alone, in other stacks: about −0.35 V from a cap of unknown dose, though +0.11 V without the gate's silicon overlayer (Caraveo-Frescas et al., Applied Physics Letters, 2012). Measured with Sc alone, in other stacks: −0.05 V for a whole film of its oxide, with fixed charge taken out (Adachi et al., ECS Transactions 11(4), 157, 2007).", "limits": "There is no silicon channel, gate metal or fixed charge, and the layer was put at the interface by hand. The potentials have no explicit long-range electrostatics. PET-MAD's energies favour large dipoles more than r²SCAN's do, so it probably exaggerates differences between layers. The slab's free faces can set its gap. The melt's height is fixed by an assumed volume for each oxide, which the added thickness mostly repeats.", "note": "This is one small glass. Its step scatters from glass to glass by 0.6 to 1.2 V, depending on the layer, so only the mean of many is a prediction. A state's shares are of its weight inside VASP's PAW spheres, and another division would give other shares.", "zero_of_the_shifts": "The blank only adds HfO₂ to HfO₂, which should shift nothing, yet its vacuum step lies 0.26 ± 0.05 V from that of the stack with no layer, for an unknown cause. So the zero of these shifts is unsure by about that much, and those from the blank were mostly more negative than the measured ones.", "threshold_shift_of_all_cells_V": {"mean": -0.302, "standard_error": 0.073, "cells": 128, "mean_from_the_stack_with_no_layer": -0.037}, "r2SCAN": {"vacuum_step_hafnia_less_silica_eV": -0.978, "slab_gap_eV": 4.535, "highest_filled_state_shares": {"O": 0.95, "Si": 0.0, "Hf": 0.05, "Gd": 0.0, "Sc": 0.0}, "lowest_empty_state_shares": {"O": 0.12, "Si": 0.0, "Hf": 0.59, "Gd": 0.0, "Sc": 0.28}, "threshold_shift_V": 0.012, "largest_force_left_eV_per_angstrom": 0.17, "dopants": {"Gd": {"effective_coordination_number": 5.12, "oxygen_bond_angstrom": 2.282, "share_of_its_oxygens_on_Si": 0.33, "share_of_its_oxygens_on_Hf": 0.58}, "Sc": {"effective_coordination_number": 4.77, "oxygen_bond_angstrom": 2.081, "share_of_its_oxygens_on_Si": 0.35, "share_of_its_oxygens_on_Hf": 0.65}}, "Si_O_Si_bridges": 44, "oxygens_on_one_Si": 9, "O_O_bonds": 0}, "HSE06_on_that_structure": {"slab_gap_eV": 5.605}, "structure_from_the_learned_potentials": {"cell_angstrom": [10.5, 10.5, 29.0], "elements": "O Si Si Si O O O Si O O O O O O O Si O O Si Si O O Si O O Si O O Si O Si O Si O Si O O O Si O O O O O Si Si O O O Si O O O O Si O O Si O O O O O Si O Si O Si Si Si O O O O Hf O O O Hf Hf O Hf O Hf Hf O O Hf O O O O Hf O O O O Hf Hf O O O Hf O O Hf O O O O Hf O Hf Hf O O Hf Hf Hf O O O O O O O O O Hf O O Hf Hf Hf Hf O O O O Hf O O O O O Gd O O Sc Sc O O O Sc Sc Sc O O Sc O O Gd O O", "tags": "00010101100101010011101101110001011110000001000010010101011110101100010112121211111222221212111212222222112122211212121121221211112122121122211111111111111111111111", "positions_angstrom": [[7.743, 0.365, 5.705], [9.655, 6.299, 8.324], [7.18, 1.645, 6.58], [8.427, 6.769, 11.153], [1.966, 5.513, 5.908], [2.458, 3.379, 9.816], [10.245, 7.582, 7.539], [2.686, 9.621, 10.422], [2.783, 0.768, 10.621], [6.762, 8.245, 5.511], [7.498, 1.3, 8.158], [1.07, 2.322, 11.578], [8.402, 5.485, 7.674], [5.982, 9.387, 12.759], [0.429, 5.288, 8.246], [9.082, 9.225, 13.156], [3.124, 0.401, 6.932], [3.268, 7.054, 7.67], [1.317, 8.381, 12.619], [3.75, 4.021, 14.821], [9.162, 5.53, 11.873], [9.973, 4.476, 5.954], [5.311, 6.053, 11.271], [4.69, 8.397, 14.553], [5.882, 6.712, 7.498], [10.259, 5.742, 13.03], [5.166, 4.508, 11.61], [7.169, 9.927, 10.248], [1.796, 0.036, 7.802], [5.55, 1.588, 6.381], [4.544, 6.226, 8.256], [1.372, 8.941, 11.116], [3.195, 3.532, 8.348], [9.154, 6.885, 9.723], [1.261, 2.983, 13.08], [0.87, 1.871, 14.19], [9.578, 6.237, 14.389], [1.057, 1.199, 8.696], [6.973, 10.341, 8.707], [4.412, 6.795, 5.372], [4.245, 4.676, 7.874], [9.366, 8.758, 5.52], [4.045, 2.17, 8.457], [4.643, 6.994, 12.41], [7.913, 9.271, 6.1], [8.308, 4.665, 6.276], [7.144, 5.593, 5.473], [2.264, 9.379, 8.847], [5.144, 3.216, 14.5], [2.872, 6.86, 6.092], [5.365, 10.351, 8.349], [4.604, 6.411, 9.836], [7.734, 9.245, 7.749], [3.989, 9.125, 11.23], [6.051, 6.814, 5.886], [0.517, 0.219, 16.123], [7.751, 3.126, 6.25], [6.86, 10.438, 11.777], [0.213, 9.32, 13.423], [2.684, 8.862, 13.371], [2.787, 3.541, 13.485], [1.903, 3.441, 7.336], [0.948, 6.817, 12.657], [0.908, 4.65, 6.813], [3.924, 5.593, 14.873], [4.403, 8.553, 12.829], [0.64, 10.018, 6.831], [0.274, 8.526, 6.34], [4.538, 0.976, 7.499], [1.736, 1.923, 10.113], [1.712, 7.989, 5.702], [6.211, 1.367, 11.718], [8.578, 5.963, 17.664], [2.072, 5.688, 21.807], [9.923, 2.169, 19.456], [10.045, 2.193, 21.6], [0.539, 9.171, 18.137], [2.072, 9.189, 21.81], [4.761, 2.244, 19.546], [4.561, 5.679, 19.448], [5.864, 2.148, 17.82], [9.736, 5.626, 19.562], [5.903, 7.357, 19.927], [3.538, 9.188, 23.207], [6.202, 0.445, 22.106], [7.318, 2.196, 21.808], [4.79, 5.694, 21.623], [6.202, 7.442, 22.106], [0.942, 2.233, 17.902], [4.833, 0.442, 23.58], [8.737, 1.815, 17.639], [7.648, 3.945, 23.624], [1.795, 7.415, 18.271], [5.887, 3.973, 19.972], [8.682, 3.886, 19.407], [7.315, 9.194, 21.811], [6.421, 0.338, 16.035], [3.538, 2.187, 23.208], [8.795, 2.193, 23.188], [10.087, 7.443, 23.555], [7.647, 0.446, 23.623], [10.043, 5.692, 21.6], [3.537, 5.688, 23.205], [4.79, 9.193, 21.624], [3.374, 7.376, 19.752], [4.423, 9.183, 19.492], [2.39, 7.437, 23.624], [0.644, 7.387, 19.965], [2.39, 3.938, 23.623], [4.833, 7.439, 23.581], [0.958, 0.438, 22.088], [8.809, 8.051, 12.086], [2.043, 4.074, 17.759], [0.958, 3.938, 22.086], [3.444, 0.618, 19.27], [2.39, 0.437, 23.628], [7.157, 0.428, 18.109], [8.795, 5.692, 23.188], [1.863, 0.258, 17.961], [0.635, 5.57, 18.092], [10.088, 3.94, 23.556], [8.59, 0.425, 19.692], [10.086, 0.442, 23.556], [4.833, 3.941, 23.582], [3.063, 8.971, 17.868], [4.791, 2.195, 21.625], [5.954, 0.523, 19.938], [5.903, 9.2, 18.178], [7.109, 7.456, 18.191], [0.666, 3.897, 19.969], [2.073, 2.186, 21.81], [9.993, 5.552, 16.182], [0.957, 7.439, 22.086], [8.794, 9.192, 23.188], [9.647, 9.214, 19.584], [7.317, 5.693, 21.809], [0.614, 7.398, 16.366], [8.442, 9.18, 17.684], [7.648, 7.442, 23.622], [6.202, 3.944, 22.106], [10.043, 9.192, 21.6], [3.167, 5.958, 17.63], [3.066, 0.676, 16.389], [8.597, 7.45, 19.696], [3.874, 0.966, 13.955], [7.367, 3.913, 17.671], [5.824, 5.768, 17.852], [0.871, 4.092, 16.039], [4.607, 6.918, 16.049], [2.174, 0.263, 14.616], [8.829, 3.844, 16.022], [3.381, 3.375, 16.283], [3.457, 3.804, 19.199], [6.514, 9.16, 14.987], [9.989, 9.027, 16.254], [10.248, 2.345, 16.077], [6.857, 6.56, 11.064], [6.527, 7.563, 16.183], [4.763, 1.532, 15.725], [0.342, 4.266, 13.212], [8.557, 9.019, 14.672], [4.667, 2.576, 12.361], [8.319, 0.012, 12.551], [0.689, 0.477, 19.902]]}, "structure_after_r2SCAN": {"cell_angstrom": [10.5, 10.5, 29.0], "elements": "O Si Si Si O O O Si O O O O O O O Si O O Si Si O O Si O O Si O O Si O Si O Si O Si O O O Si O O O O O Si Si O O O Si O O O O Si O O Si O O O O O Si O Si O Si Si Si O O O O Hf O O O Hf Hf O Hf O Hf Hf O O Hf O O O O Hf O O O O Hf Hf O O O Hf O O Hf O O O O Hf O Hf Hf O O Hf Hf Hf O O O O O O O O O Hf O O Hf Hf Hf Hf O O O O Hf O O O O O Gd O O Sc Sc O O O Sc Sc Sc O O Sc O O Gd O O", "tags": "00010101100101010011101101110001011110000001000010010101011110101100010112121211111222221212111212222222112122211212121121221211112122121122211111111111111111111111", "positions_angstrom": [[7.743, 0.365, 5.705], [9.655, 6.299, 8.324], [7.18, 1.645, 6.58], [8.29, 6.642, 11.051], [1.966, 5.513, 5.908], [2.462, 3.334, 9.827], [10.245, 7.582, 7.539], [2.609, 9.585, 10.429], [2.719, 0.746, 10.648], [6.762, 8.245, 5.511], [7.498, 1.3, 8.158], [0.854, 2.252, 11.438], [8.402, 5.485, 7.674], [5.912, 9.222, 12.707], [0.429, 5.288, 8.246], [8.952, 9.063, 13.062], [3.124, 0.401, 6.932], [3.268, 7.054, 7.67], [1.174, 8.177, 12.492], [3.545, 3.804, 14.663], [9.011, 5.346, 11.681], [9.973, 4.476, 5.954], [5.19, 5.937, 11.22], [4.501, 8.288, 14.492], [5.882, 6.712, 7.498], [10.06, 5.565, 12.876], [5.002, 4.385, 11.483], [7.141, 9.869, 10.228], [1.796, 0.036, 7.802], [5.55, 1.588, 6.381], [4.544, 6.226, 8.256], [1.271, 8.872, 11.043], [3.195, 3.532, 8.348], [9.096, 6.903, 9.685], [1.042, 2.815, 12.976], [0.627, 1.643, 14.005], [9.34, 6.058, 14.216], [1.057, 1.199, 8.696], [6.973, 10.341, 8.707], [4.412, 6.795, 5.372], [4.245, 4.676, 7.874], [9.366, 8.758, 5.52], [4.045, 2.17, 8.457], [4.558, 6.874, 12.374], [7.913, 9.271, 6.1], [8.308, 4.665, 6.276], [7.144, 5.593, 5.473], [2.264, 9.379, 8.847], [4.925, 2.987, 14.329], [2.872, 6.86, 6.092], [5.365, 10.351, 8.349], [4.488, 6.408, 9.824], [7.734, 9.245, 7.749], [3.896, 9.072, 11.237], [6.051, 6.814, 5.886], [0.283, -0.062, 15.934], [7.751, 3.126, 6.25], [6.784, 10.316, 11.768], [0.083, 9.113, 13.318], [2.526, 8.595, 13.281], [2.564, 3.346, 13.353], [1.903, 3.441, 7.336], [0.75, 6.63, 12.467], [0.908, 4.65, 6.813], [3.736, 5.375, 14.715], [4.273, 8.423, 12.791], [0.64, 10.018, 6.831], [0.274, 8.526, 6.34], [4.538, 0.976, 7.499], [1.678, 1.9, 10.082], [1.712, 7.989, 5.702], [6.094, 1.224, 11.729], [8.304, 5.688, 17.437], [1.73, 5.387, 21.544], [9.615, 1.882, 19.206], [9.703, 1.892, 21.337], [0.28, 8.872, 17.942], [1.731, 8.887, 21.547], [4.439, 1.941, 19.307], [4.25, 5.374, 19.206], [5.548, 1.837, 17.602], [9.433, 5.333, 19.311], [5.593, 7.072, 19.685], [3.197, 8.886, 22.944], [5.861, 0.143, 21.842], [6.976, 1.894, 21.545], [4.448, 5.392, 21.36], [5.861, 7.141, 21.843], [0.657, 1.945, 17.681], [4.492, 0.14, 23.317], [8.441, 1.523, 17.405], [7.307, 3.643, 23.361], [1.515, 7.112, 18.06], [5.562, 3.673, 19.724], [8.389, 3.598, 19.138], [6.974, 8.892, 21.547], [6.212, 0.109, 15.852], [3.196, 1.886, 22.944], [8.453, 1.891, 22.925], [9.746, 7.141, 23.292], [7.305, 0.144, 23.36], [9.702, 5.39, 21.337], [3.196, 5.386, 22.942], [4.448, 8.892, 21.361], [3.08, 7.089, 19.518], [4.14, 8.881, 19.235], [2.048, 7.136, 23.36], [0.334, 7.075, 19.722], [2.049, 3.636, 23.36], [4.492, 7.138, 23.317], [0.617, 0.136, 21.825], [8.637, 7.898, 12.014], [1.75, 3.788, 17.536], [0.617, 3.636, 21.822], [3.144, 0.309, 19.051], [2.048, 0.136, 23.365], [6.863, 0.143, 17.893], [8.453, 5.39, 22.925], [1.585, -0.028, 17.744], [0.343, 5.268, 17.866], [9.747, 3.638, 23.293], [8.285, 0.138, 19.46], [9.744, 0.141, 23.293], [4.492, 3.64, 23.318], [2.782, 8.67, 17.625], [4.449, 1.893, 21.361], [5.637, 0.207, 19.688], [5.61, 8.889, 17.904], [6.841, 7.164, 17.984], [0.343, 3.599, 19.728], [1.731, 1.885, 21.546], [9.726, 5.262, 15.975], [0.616, 7.137, 21.822], [8.452, 8.89, 22.925], [9.344, 8.934, 19.341], [6.976, 5.392, 21.545], [0.407, 7.084, 16.169], [8.161, 8.894, 17.476], [7.307, 7.141, 23.359], [5.861, 3.642, 21.843], [9.702, 8.891, 21.337], [2.873, 5.64, 17.448], [2.823, 0.431, 16.214], [8.301, 7.164, 19.472], [3.627, 0.728, 13.748], [7.05, 3.618, 17.402], [5.518, 5.516, 17.628], [0.608, 3.812, 15.824], [4.393, 6.707, 15.912], [1.935, 0.018, 14.44], [8.573, 3.58, 15.776], [3.127, 3.13, 16.093], [3.151, 3.485, 18.967], [6.372, 8.899, 14.886], [9.779, 8.724, 16.089], [9.966, 2.054, 15.851], [6.734, 6.408, 10.953], [6.352, 7.219, 15.963], [4.524, 1.279, 15.524], [0.13, 4.099, 13.125], [8.397, 8.814, 14.55], [4.439, 2.404, 12.129], [8.26, -0.094, 12.506], [0.368, 0.187, 19.653]]}, "run_times": ["melt and quench of 2 cells with the learned potential PET-MAD, 64 runs (164 atoms): 2,049 to 6,253 s each on 4 vCPUs (AMD EPYC, Intel Xeon).", "r²SCAN relaxation in VASP, 128 runs (164 atoms): 1,185 to 4,456 s each on 16 vCPUs (AMD EPYC, Intel Xeon).", "HSE06 single point in VASP, 4 runs (164 atoms): 1,251 to 1,996 s each on 16 vCPUs (AMD EPYC, Intel Xeon)."]}